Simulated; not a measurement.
{"formula": "Bi2Cu2O2TeS", "space_group": "P4mm", "property": "dielectric response", "method": {"name": "r²SCAN perturbation theory, at 0 K", "program": "dft", "known_error": "In our tests of r²SCAN on salts of Pb or Bi, without spin–orbit coupling, the static permittivity was typically 17% from the measured one and up to 68% (12 crystals), and the electronic permittivity was typically 26% too low where it was over 10 (6 crystals)."}, "notes": ["r²SCAN can greatly overstate the polar distortion of a salt of Pb or Bi, and the frequencies and the static permittivity may then be well off.", "Our six compounds of Cu had electronic permittivities 15 to 38% too high.", "The indices and the reflectance, at normal incidence, hold well below the gap and above the vibrations, and the polarisability is by Clausius and Mossotti's relation. A single permittivity is a mean over directions, and the single index and the reflectance follow from the mean electronic permittivity. The principal indices are listed lowest first, and the birefringence is their spread.", "Tensors have x along a and y in the plane of a and b, and a Born tensor is that of the atom at its site's listed position, with a row for each direction of the field. An element's sites are numbered in the structure's order.", "The listed frequencies are harmonic, at Γ and transverse, with each degenerate set given once. Stability away from Γ wasn't calculated.", "The static permittivity is for a cell that keeps its shape, so it leaves out any part from a piezoelectric strain.", "The remaining notes are on the crystal's structure and ground state.", "r²SCAN binds monovalent Cu in oxides too weakly against divalent Cu and the metal, by about 0.1 eV for each Cu atom in our test against measurement. So it makes Cu₂O unstable against CuO and Cu, though the real one is stable.", "The ground state's two gaps alone don't show whether spin–orbit coupling has inverted the bands.", "r²SCAN puts Cu's and Ag's filled d levels too high, so such a compound's gap is typically 0.6 to 1.1 eV too narrow, and can close.", "With spin–orbit coupling a gap in r²SCAN is usually too narrow, unless the bands are inverted, so it needn't be nearer the real one than the gap without."], "caution": "Some of these results are doubtful; see the notes after them.", "structure": {"cell": {"a": 3.95, "c": 9.153}, "sites": [["Bi", "1a", 0, 0, 0], ["Bi", "1b", 0.5, 0.5, 0.2714], ["Cu", "2c", 0.5, 0, 0.6741], ["O", "2c", 0.5, 0, 0.1291], ["Te", "1a", 0, 0, 0.4708], ["S", "1b", 0.5, 0.5, 0.8112]], "relaxed_in": "r²SCAN", "starting_structure": "a calculated one from the Open Quantum Materials Database"}, "values": {"static_permittivity": 113, "electronic_permittivity": 13.2, "ionic_permittivity": 99.6, "refractive_index": 3.63, "principal_refractive_indices": [3.424, 3.734, 3.734], "birefringence": 0.31, "reflectance_below_the_gap": 0.323, "electronic_polarisability_Å3_per_formula_unit": 27.4, "static_permittivity_tensor": [[151, 0, 0], [0, 151, 0], [0, 0, 35.9]], "electronic_permittivity_tensor": [[13.9, 0, 0], [0, 13.9, 0], [0, 0, 11.7]], "born_charges_e": [{"site": "Bi1", "mean": 6.05, "tensor": [[5.88, 0, 0], [0, 5.88, 0], [0, 0, 6.38]]}, {"site": "Bi2", "mean": 6.34, "tensor": [[6.71, 0, 0], [0, 6.71, 0], [0, 0, 5.59]]}, {"site": "Cu", "mean": 1.01, "tensor": [[1.07, 0, 0], [0, 1.15, 0], [0, 0, 0.83]]}, {"site": "O", "mean": -4.24, "tensor": [[-3.94, 0, 0], [0, -4.49, 0], [0, 0, -4.29]]}, {"site": "Te", "mean": -2.9, "tensor": [[-3.22, 0, 0], [0, -3.22, 0], [0, 0, -2.26]]}, {"site": "S", "mean": -3.04, "tensor": [[-3.16, 0, 0], [0, -3.16, 0], [0, 0, -2.8]]}], "infrared_active_frequencies_cm-1": [36, 57, 68, 77, 86, 133, 152, 207, 225, 254, 406, 407], "permittivity_that_each_adds": [69.9, 2.14, 0.13, 4.2, 8.39, 1.04, 0.17, 7.5, 1.28, 3.41, 0.0, 1.37], "other_optical_frequencies_cm-1": [99, 348], "highest_polar_longitudinal_frequency_cm-1": 483}, "ground_state": {"method": "r²SCAN", "program": "dft", "energy_above_hull_meV_per_atom": 20, "magnetic_order": "none"}, "notes_on_the_results": {"notes": ["The least direct gap is only 0.48 eV in r²SCAN, whose gaps are usually too narrow, and spin–orbit coupling is left out, so the electronic permittivity and the figures that follow from it may be far off.", "Of the 99.6 that the ions add to the mean permittivity, 69.9 comes from the vibration at 36 cm⁻¹ (kinetic energy 37% Bi, 34% Cu, 15% S and 15% Te) and 8.39 from that at 86 cm⁻¹ (50% Te and 45% Cu). The polar vibrations' mean frequency, weighted by what each adds and taken over inverse squares, is 42 cm⁻¹.", "The lowest optical vibration's kinetic energy is 37% Bi, 34% Cu, 15% S and 15% Te, and the highest one's 89% O.", "Spin–orbit coupling more than halves the gap in r²SCAN, so these values, which leave it out, may be far off."]}, "run_times": {"this_property": ["r²SCAN DFPT Γ-point phonons, permittivity and Born charges with their ground state (8 atoms, 256 k-points, further k-points of its own for the field's response): 71 s on 16 vCPUs (AMD EPYC).", "r²SCAN DFPT Γ-point phonons with their ground state (8 atoms, 1,024 k-points): 97 s on 16 vCPUs (AMD EPYC).", "Together these used 45 vCPU-minutes."]}}